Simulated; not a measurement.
{"formula": "GeSi3", "space_group": "P-4m2", "property": "Seebeck coefficient against doping and temperature", "of": {"carriers": "electrons"}, "method": {"name": "Boltzmann equation at a constant relaxation time, on HSE06's bands with spin–orbit coupling, as our own script fitted them to its levels and r²SCAN's", "program": "The DFT code and BoltzTraP2 26.3.1", "known_error": "In our tests on 16 doped crystals with gaps under 1 eV in r²SCAN, it missed 66 measured coefficients by 20 μV/K in the median, and nine in ten by under 70."}, "notes": ["BoltzTraP2 interpolated the bands from 396 k-points that symmetry leaves distinct, and misses further points near the edges by about 1 meV.", "Each mass is that of one parabolic band with as many electrons and the same conductivity or Seebeck coefficient. Those are of the electrons alone, and count the undoped crystal's own among them.", "The values without an axis are for grains of all orientations side by side.", "While one sign of carrier conducts, the coefficient depends on how the relaxation time changes with energy, and not on its length. The second set of values has scattering in proportion to the density of states, which in doped crystals missed measurements by more, nearly always falling short, and sometimes had the wrong sign.", "Doping only moves the Fermi level in the static crystal's bands, which is crude at 10²¹ per cm³. Phonon drag and polarons are left out, and whether the crystal can be so doped or so heated isn't calculated."], "caution": "Some of these results are doubtful; see the notes after them.", "structure": {"cell": {"a": 3.885, "c": 5.493}, "sites": [["Ge", "1a", 0, 0, 0], ["Si", "1c", 0.5, 0.5, 0.5], ["Si", "2g", 0, 0.5, 0.2549]], "relaxed_in": "r²SCAN", "starting_structure": "an ordered model of a disordered alloy, made by putting other elements into a structure from the Materials Project or the Crystallography Open Database and relaxing it with the learned potential PET-OMat"}, "values": {"net_doping_per_cm3": [1e+18, 1e+19, 1e+20, 1e+21], "seebeck_coefficient_microvolt_per_K": {"300 K": [-375, -196, -99, -38], "600 K": [-521, -330, -176, -75], "900 K": [-530, -414, -237, -109]}, "seebeck_coefficient_with_scattering_by_density_of_states_microvolt_per_K": {"300 K": [-298, -121, -35, -9], "600 K": [-409, -220, -85, -29], "900 K": [-447, -294, -133, -50]}, "seebeck_coefficient_by_axis_microvolt_per_K": {"a": {"300 K": [-376, -199, -114, -40], "600 K": [-540, -350, -196, -80], "900 K": [-536, -437, -257, -116]}, "c": {"300 K": [-374, -194, -85, -32], "600 K": [-502, -311, -152, -64], "900 K": [-523, -385, -209, -95]}}, "conductivity_over_relaxation_time_1e18_per_ohm_m_s": {"300 K": [0.076, 0.73, 6.5, 62], "600 K": [0.069, 0.68, 6.6, 63], "900 K": [0.073, 0.66, 6.5, 63]}, "conductivity_over_relaxation_time_by_axis_1e18_per_ohm_m_s": {"a": {"300 K": [0.053, 0.5, 4.8, 62], "600 K": [0.051, 0.51, 5.3, 63], "900 K": [0.061, 0.55, 5.7, 64]}, "c": {"300 K": [0.12, 1.2, 9.8, 61], "600 K": [0.1, 1.0, 9.1, 61], "900 K": [0.098, 0.89, 8.2, 61]}}, "undoped_seebeck_coefficient_microvolt_per_K": {"600 K": 100, "900 K": 78}, "undoped_seebeck_coefficient_with_scattering_by_density_of_states_microvolt_per_K": {"600 K": -218, "900 K": -102}, "undoped_seebeck_coefficient_by_axis_microvolt_per_K": {"a": {"600 K": 246, "900 K": 144}, "c": {"600 K": -111, "900 K": -27}}, "undoped_conductivity_over_relaxation_time_1e18_per_ohm_m_s": {"600 K": 0.00081, "900 K": 0.032}, "undoped_conductivity_over_relaxation_time_by_axis_1e18_per_ohm_m_s": {"a": {"600 K": 0.00072, "900 K": 0.03}, "c": {"600 K": 0.00099, "900 K": 0.037}}, "undoped_carriers_of_each_sign_per_cm3": {"600 K": 5400000000000000.0, "900 K": 2.2e+17}, "fermi_level_above_the_conduction_band_bottom_eV": {"300 K": [-0.04, 0.03, 0.15, 0.44], "600 K": [-0.16, -0.03, 0.12, 0.43], "900 K": [-0.3, -0.12, 0.08, 0.41]}, "conductivity_mass_in_electron_masses": {"300 K": [0.37, 0.39, 0.43, 0.45], "600 K": [0.41, 0.41, 0.43, 0.45], "900 K": [0.42, 0.43, 0.43, 0.45]}, "seebeck_mass_in_electron_masses": {"300 K": [0.4, 0.43, 0.77, 1.3], "600 K": [0.62, 0.65, 0.84, 1.3], "900 K": [0.82, 0.84, 0.94, 1.3]}, "highest_power_factor_over_relaxation_time_1e10_W_per_m_K2_s": {"300 K": 8.7, "600 K": 35, "900 K": 75}, "doping_at_that_power_factor_per_cm3": {"300 K": 1e+21, "600 K": 1e+21, "900 K": 1e+21}, "seebeck_coefficient_at_that_power_factor_microvolt_per_K": {"300 K": -38, "600 K": -75, "900 K": -109}, "with_a_coefficient_of_at_least_100_microvolt_per_K": {"highest_power_factor_over_relaxation_time_1e10_W_per_m_K2_s": {"300 K": 6.3, "600 K": 28}, "doping_at_that_power_factor_per_cm3": {"300 K": 1e+20, "600 K": 4e+20}, "seebeck_coefficient_at_that_power_factor_microvolt_per_K": {"300 K": -100, "600 K": -101}}, "gap_of_these_bands_eV": 0.89}, "ground_state": {"method": "r²SCAN", "program": "dft", "energy_above_hull_meV_per_atom": 8, "magnetic_order": "none"}, "notes_on_the_results": {"notes": ["The bands are r²SCAN's, corrected by a fit to HSE06's own levels at 68 k-points. Near the edges the fit misses a point that is left out of it by about 4 meV, on average.", "The bands have a gap of 0.89 eV, against a gap of 0.52 eV in r²SCAN with spin–orbit coupling.", "Within 0.3 eV of their bottom, the conduction bands have minima at M (one valley) and at a point near k = (0, 0, 0.17) (2 valleys, 0.17 eV higher). Here k is in the reciprocal axes of the conventional cell. Valleys with a barrier of under 15 meV between them count as one.", "The undoped crystal's own electrons and holes change the coefficient by 10 μV/K or more up to 10¹⁸ per cm³ at 900 K, and the second set's often at heavier doping and lower temperature too. Those values hang on the gap, and on giving electrons and holes the same relaxation time.", "The undoped values hang on the gap, and the coefficient above all on the assumption that electrons and holes have the same relaxation time. At 600 and 900 K the two sets disagree even in its sign, so the bands alone don't settle it. At 600 K they hold only for a perfect crystal, since a real one's defects can outnumber so few carriers. At 300 K the gap is too wide for the sums to give them.", "The highest power factor is sought among the dopings of 10¹⁷ to 10²¹ per cm³ that give the coefficient the carriers' own sign, and leave the Fermi level within 0.5 eV of the gap. At 300, 600 and 900 K it is still rising at one of those limits. At 300 and 600 K its coefficient is under 100 μV/K in size, so the carriers' own conduction of heat would leave a poor thermoelectric.", "The remaining notes are on the crystal's structure and ground state.", "At its size, the gap in r²SCAN is typically 20 to 40% too narrow, by our tests, and can be under half the real one."]}, "run_times": {"this_property": ["r²SCAN+SOC single point with band energies, 6 runs (4 atoms, 216 k-points): from 5 s (bands at 20 k-points) to 16 s (bands at 76 k-points) on 4 vCPUs (AMD EPYC), summing to 53 s.", "r²SCAN+SOC single point with band energies, 2 runs (4 atoms, 216 k-points): 9 s (bands at 143 k-points) and 9 s (bands at 164 k-points) on 16 vCPUs (AMD EPYC).", "Gaussian-process model of a hybrid's correction to the bands, 3 runs: 1 to 2 s each on 4 vCPUs (AMD EPYC), summing to 5 s.", "HSE06+SOC single point with band energies, 2 runs (4 atoms, 108 k-points, light settings): 41 s (bands at 28 k-points) and 41 s (bands at 20 k-points) on 16 vCPUs (AMD EPYC).", "BoltzTraP2, band interpolation and Boltzmann transport (4 atoms, 14 bands, 396 irreducible k-points): 31 s on 4 vCPUs (AMD EPYC).", "BoltzTraP2, band interpolation and search for valleys (4 atoms, 14 bands, 396 irreducible k-points): 26 s on 4 vCPUs (AMD EPYC).", "Together these used 34 vCPU-minutes."]}}